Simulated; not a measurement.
{"reaction": "Zr(CF3)(NMe2)3 → Zr(CF3)(NMe2)2 + NMe2", "what": "Loss of NMe2 from tris(dimethylamido)(trifluoromethyl)zirconium as a radical, in the gas", "ligands": {"CF3": "trifluoromethyl", "NMe2": "dimethylamido"}, "about": "Each species is calculated as one uncharged molecule in vacuum, in its lowest form found, whatever its form in a real solid, liquid or vapour. Molecules are chosen to fill series, and some have never been made.", "series": ["Loss of NMe2 from M(CF3)(NMe2)3 as a radical, in the gas", "Loss of X from Zr(CF3)X3 as a radical, in the gas", "Loss of NMe2 from Zr(NMe2)3Z as a radical, in the gas"], "method": {"program": "The DFT code, in Gaussian basis sets, with all electrons and scalar relativity (X2C).", "structures": "Shapes, conformers and spins were searched with the learned potential OrbMol-v2. The lowest few of each spin were then relaxed in PBE0-D3(BJ), which also gave the harmonic vibrations. That used x2c-TZVPPall on C and H, and the energies' basis on other atoms.", "energies": "Single points on those structures, each with a search for lower electronic states, in x2c-TZVPPall (quadruple zeta from K on) with added diffuse functions, and with no counterpoise correction. Open shells are unrestricted, and so is a singlet where that lowers it. Each species has the spin that is lowest in ωB97M-V, which is the main method. ωB97M(2) is a double hybrid. Its second-order term can fail badly for a partly filled d shell, above all in the first row.", "CCSD(T)": "On restricted Hartree–Fock orbitals, in x2c-TZVPPall, plus MP2's change on going to x2c-QZVPPall with added diffuse functions. Hf to Hg instead have cc-pwCVTZ-PP and cc-pwCVQZ-PP, with core potentials. The valence is correlated, with any shells just under it, and the rest is frozen. It isn't extrapolated to a complete basis.", "thermal_terms": "An ideal gas at 1 bar, of rigid rotors with PBE0-D3(BJ)'s unscaled harmonic vibrations. The entropy of modes under about 100 cm⁻¹ is damped by Grimme's formula. Only one conformer counts, so entropies and free energies of floppy molecules are rough. All the methods share these terms, and the spin–orbit shift.", "charges_and_bond_orders": "Intrinsic charges and spin populations come from the DFT code's own form of intrinsic atomic orbitals, and bond orders are Wiberg–Mayer indices in similar orbitals.", "spin_orbit_coupling": "Its shift is that of self-consistent two-component PBE0, in a triple-zeta basis with spin–orbit core potentials on heavy atoms. A light degenerate radical has its first-order lowering instead, and a free F, Cl or Br atom has its hydride's shift plus that lowering (an atom's from the DFT code's built-in PBE atom)."}, "check_against_measurements": "This reaction counts as unchecked, as the check had too few cases like it. On 30 measured transition metals' bond enthalpies (nearly all to F, Cl or methyl, and none of them to Zr or Hf), ωB97M-V is off by a mean of 18 kJ/mol (4.8%), and passes the marks that were set beforehand.", "check_of_the_search": "Of 139 random reactions that were searched again, with 2.5 times the effort and other random starts, 0 of 263 species and 2 of 32 saddles came out over 4 kJ/mol lower. The largest fall in a barrier was 41 kJ/mol (13%). The reaction enthalpies moved by a mean of 0.1 kJ/mol (0.04%). That leaves out 1 whose repeat hadn't ended.", "doubts": ["Some of these results are doubtful; see the notes after them."], "products_less_reactants": {"enthalpy_at_298_K_kJ_per_mol": {"ωB97M-V": 380.5, "PBE0-D3(BJ)": 369.1, "r²SCAN-D4": 354.9, "ωB97M(2)": 389.4, "CCSD(T)": 391.2}, "agreement": "The 5 values agree on its sign. They span 36 kJ/mol, or 10% of ωB97M-V's.", "its_parts_kJ_per_mol": {"ωB97M-V electronic energy": 392.5, "spin–orbit shift": 0.0, "PBE0-D3(BJ) zero-point energy": -14.0, "heating to 298 K": 2.1}, "PBE0-D3(BJ)_entropy_at_298_K_J_per_mol_K": 202, "ωB97M-V_Gibbs_energy_at_1_bar_kJ_per_mol": {"298 K": 320, "500 K": 279, "700 K": 238}, "D3(BJ)_dispersion's_part_of_PBE0's_value_kJ_per_mol": 20.6}, "the_broken_bond_in_PBE0-D3(BJ)": {"ligand": "NMe2", "distances_Å": {"Zr–N": 2.021}, "bond_order": 1.05, "relaxed_force_constant_N_per_m": 306, "ligand's_intrinsic_charge_e": -0.26, "ligand's_Bader_charge_e": -0.54, "electronic_energy_to_part_the_unrelaxed_fragments_kJ_per_mol": 414, "their_relaxation_afterwards_kJ_per_mol": {"the rest": -31, "the ligand": -2}}, "ceilings_on_the_rate": {"method": "A rough ceiling, as no path was searched: the equilibrium constant, times the rate at which the two products would rejoin if every collision of hard spheres 5 Å across did so, and at most kT/h. A barrier to rejoining, a change of spin or the need to line up makes the real rate lower, perhaps by powers of ten. It's the forward rate alone, in the high-pressure limit, so a small molecule at a reactor's pressure can be far slower, and a surface far faster. The rates aren't checked against measurements, and an error of 10 kJ/mol changes one 8-fold at 300 °C. The methods share their entropies, whose error can be tenfold too, and isn't in the spread.", "200 °C": {"log10_of_the_rate_per_s": {"ωB97M-V": -21.6, "PBE0-D3(BJ)": -20.3, "r²SCAN-D4": -18.7, "ωB97M(2)": -22.6, "CCSD(T)": -22.8}, "spread_across_methods_in_powers_of_ten": 4.0, "in_ωB97M-V": {"set_by": "the products' parting", "ΔH_kJ_per_mol": 379, "log10_of_the_prefactor_of_exp(−ΔH/RT)_per_s": 20.3}}, "300 °C": {"log10_of_the_rate_per_s": {"ωB97M-V": -14.3, "PBE0-D3(BJ)": -13.2, "r²SCAN-D4": -11.9, "ωB97M(2)": -15.1, "CCSD(T)": -15.2}, "spread_across_methods_in_powers_of_ten": 3.3, "in_ωB97M-V": {"set_by": "the products' parting", "ΔH_kJ_per_mol": 378, "log10_of_the_prefactor_of_exp(−ΔH/RT)_per_s": 20.2}}, "400 °C": {"log10_of_the_rate_per_s": {"ωB97M-V": -9.2, "PBE0-D3(BJ)": -8.3, "r²SCAN-D4": -7.2, "ωB97M(2)": -9.8, "CCSD(T)": -10.0}, "spread_across_methods_in_powers_of_ten": 2.8, "in_ωB97M-V": {"set_by": "the products' parting", "ΔH_kJ_per_mol": 377, "log10_of_the_prefactor_of_exp(−ΔH/RT)_per_s": 20.1}}}, "species": [{"species": "Zr(CF3)(NMe2)3", "name": "tris(dimethylamido)(trifluoromethyl)zirconium", "formula": "C7H18F3N3Zr", "spin": "singlet", "starts_relaxed": {"by the learned potential": 32, "by DFT, until clearly higher": 1}, "in_PBE0-D3(BJ)": {"bonds_to_the_centre": [{"ligand": "CF3", "count": 1, "distances_Å": {"Zr–C": 2.346}, "bond_order": 0.64, "relaxed_force_constant_N_per_m": 148, "ligand's_intrinsic_charge_e": -0.51}, {"ligand": "NMe2", "count": 3, "distances_Å": {"Zr–N": 2.021}, "bond_order": 1.05, "relaxed_force_constant_N_per_m": 306, "ligand's_intrinsic_charge_e": -0.26}], "angles_degrees": {"C–Zr–N": [104], "N–Zr–N": [114]}, "centre's_charge_e": {"intrinsic": 1.29, "Bader": 2.32}, "dipole_moment_D": 4.82, "highest_filled_level_eV": -6.44, "orbital_gap_eV": 5.99, "zero_point_energy_kJ_per_mol": 675.4, "entropy_at_298_K_J_per_mol_K": 610, "strongest_harmonic_infrared_bands_[cm⁻¹,km/mol]": [[975, 326], [1016, 435], [1163, 156], [2981, 472], [3026, 171]], "atoms_Å": "Zr 0.000 0.000 0.000; F 1.074 2.615 1.404; C 1.060 1.273 1.662; F 2.371 0.942 1.859; F 0.482 1.161 2.895; C 1.780 -2.240 0.422; N 0.375 -1.913 0.532; C -0.415 -2.999 1.046; H 2.361 -1.375 0.075; H 1.958 -3.060 -0.287; H 2.205 -2.528 1.391; H -0.082 -3.301 2.049; H -1.466 -2.714 1.112; H -0.350 -3.884 0.400; C 1.812 -0.038 -2.641; N 0.902 0.578 -1.713; C 0.606 1.954 -2.044; H 2.773 0.492 -2.676; H 2.008 -1.074 -2.360; H 1.404 -0.043 -3.661; H 1.514 2.568 -2.073; H -0.051 2.409 -1.290; H 0.100 2.046 -3.015; C -2.540 0.101 1.381; N -1.944 0.533 0.136; C -2.851 1.288 -0.686; H -1.808 -0.429 2.006; H -3.386 -0.580 1.220; H -2.895 0.951 1.977; H -2.367 1.592 -1.616; H -3.202 2.194 -0.174; H -3.739 0.698 -0.952"}}, {"species": "Zr(CF3)(NMe2)2", "name": "bis(dimethylamido)(trifluoromethyl)zirconium", "formula": "C5H12F3N2Zr", "spin": "doublet", "⟨S²⟩_in_ωB97M-V": 0.752, "starts_relaxed": {"by the learned potential": 32, "by DFT, until clearly higher": 3}, "in_PBE0-D3(BJ)": {"bonds_to_the_centre": [{"ligand": "CF3", "count": 1, "distances_Å": {"Zr–C": 2.287}, "bond_order": 0.65, "relaxed_force_constant_N_per_m": 168, "ligand's_intrinsic_charge_e": -0.46}, {"ligand": "NMe2", "count": 2, "distances_Å": {"Zr–N": 2.012}, "bond_order": 1.08, "relaxed_force_constant_N_per_m": 309, "ligand's_intrinsic_charge_e": -0.27}], "angles_degrees": {"C–Zr–N": [119], "N–Zr–N": [120]}, "centre's_charge_e": {"intrinsic": 0.99, "Bader": 1.85}, "centre's_intrinsic_spin_population": 1.06, "dipole_moment_D": 3.29, "highest_filled_level_eV": -4.3, "orbital_gap_eV": 3.26, "zero_point_energy_kJ_per_mol": 458.6, "entropy_at_298_K_J_per_mol_K": 533, "strongest_harmonic_infrared_bands_[cm⁻¹,km/mol]": [[976, 204], [1120, 220], [1220, 257], [2981, 351], [3027, 119]], "atoms_Å": "Zr 0.000 0.000 0.000; F 3.197 0.365 0.537; C 2.208 0.483 -0.352; F 1.573 1.775 0.001; F 2.787 0.729 -1.530; C 0.485 -0.938 2.739; N -0.580 -0.705 1.793; C -1.886 -0.989 2.323; H 1.462 -0.700 2.299; H 0.529 -1.989 3.054; H 0.374 -0.318 3.638; H -2.103 -0.378 3.210; H -2.661 -0.779 1.582; H -1.984 -2.043 2.615; C -0.626 0.055 -2.869; N -1.247 -0.106 -1.575; C -2.672 -0.280 -1.645; H -1.019 0.930 -3.403; H -0.774 -0.827 -3.505; H 0.458 0.194 -2.771; H -3.103 -0.376 -0.645; H -3.160 0.574 -2.134; H -2.942 -1.183 -2.209"}}, {"species": "NMe2", "name": "dimethylaminyl radical", "formula": "C2H6N", "smiles": "C[N]C", "spin": "doublet", "⟨S²⟩_in_ωB97M-V": 0.754}], "notes_on_the_results": {"doubts": ["By the learned potential, Zr(CF3)(NMe2)2 has a rearranged form, with 1 C–F bond broken, that is about 180 kJ/mol lower. The values are for the intact form."]}, "run_times": ["search over shapes, conformers and spins, with the learned potential OrbMol-v2, 3 runs (9 to 32 atoms): 11 to 353 s each on 4 vCPUs (AMD EPYC).", "PBE0-D3(BJ) relaxations and vibrations, in the DFT code (32 atoms): 529 s on 16 vCPUs (AMD EPYC).", "single points in four functionals, with PBE0's charges and bond orders, in the DFT code (32 atoms): 274 s on 16 vCPUs (AMD EPYC).", "PBE0-D3(BJ) relaxations and vibrations, in the DFT code (23 atoms): 1,878 s on 8 vCPUs (AMD EPYC).", "single points in four functionals, with PBE0's charges and bond orders, in the DFT code (23 atoms): 751 s on 8 vCPUs (Intel Xeon).", "PBE0-D3(BJ) relaxations and vibrations, in the DFT code (9 atoms): 16 s on 4 vCPUs (AMD EPYC).", "single points in four functionals, with PBE0's charges and bond orders, in the DFT code (9 atoms): 31 s on 4 vCPUs (AMD EPYC).", "PBE0 single points without and with spin–orbit coupling, in the DFT code (32 atoms): 38 s on 16 vCPUs (AMD EPYC).", "CCSD(T) in a triple-zeta basis, and MP2 in a quadruple-zeta one, in the DFT code, 2 runs (23 to 32 atoms): 67 to 96 s each on one H200.", "PBE0 single points without and with spin–orbit coupling, in the DFT code (23 atoms): 217 s on 8 vCPUs (AMD EPYC).", "PBE0 single points without and with spin–orbit coupling, in the DFT code (9 atoms): 23 s on 4 vCPUs (AMD EPYC).", "CCSD(T) in a triple-zeta basis, and MP2 in a quadruple-zeta one, in the DFT code (9 atoms): 28 s on 8 vCPUs (AMD EPYC).", "PBE0-D3(BJ) single points of the two unrelaxed fragments, in the DFT code (23 atoms): 49 s on 8 vCPUs (AMD EPYC)."]}